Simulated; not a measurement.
{"formula": "Y5PS4", "space_group": "I4/m", "property": "electric field gradients and quadrupole couplings", "method": {"name": "r²SCAN", "program": "dft", "known_error": "In our tests on 74 crystals, 83 quadrupole couplings of various elements lay typically 10% from the measured ones, and within 25% four times in five, though small ones can be far off."}, "notes": ["The gradients are for atoms at rest. Vzz is the tensor's principal value of largest size. A coupling is the size of eQVzz/h, for the isotope's tabulated quadrupole moment Q (Stone, IAEA, INDC(NDS)-0833, 2021). A site's number counts its element's sites in the structure's order."], "caution": "Some of these results are doubtful; see the notes after them.", "structure": {"cell": {"a": 8.795, "c": 5.553}, "sites": [["Y", "2a", 0, 0, 0], ["Y", "8h", 0.2052, 0.4009, 0], ["P", "2b", 0, 0, 0.5], ["S", "8h", 0.0984, 0.6985, 0]], "relaxed_in": "r²SCAN", "starting_structure": "a calculated one from the Alexandria database"}, "values": {"sites": {"Y1": {"Vzz_1e21_V_per_m2": -6.64, "asymmetry": 0.0}, "Y2": {"Vzz_1e21_V_per_m2": -3.23, "asymmetry": 0.07}, "P": {"Vzz_1e21_V_per_m2": 0.64, "asymmetry": 0.0}, "S": {"Vzz_1e21_V_per_m2": 0.44, "asymmetry": 0.41, "Vzz_axis": "at right angles to c", "isotope": "33S", "quadrupole_coupling_size_MHz": 0.744, "highest_NQR_line_MHz": 0.382}}}, "ground_state": {"method": "r²SCAN", "program": "dft", "energy_above_hull_meV_per_atom": 1, "magnetic_order": "none"}, "notes_on_the_results": {"notes": ["At S, a coarser mesh of k-points changes the gradient by 7%.", "By Löwdin's projections, S's p orbital along the axis of Vzz holds 1.58 electrons, and the two across it 1.58 each on average. These counts move charge from anions to cations, so they compare only between sites with like neighbours, and to about 0.03 electron. In our tests an imbalance of under 0.2 electron followed the gradient poorly.", "At Y1, Y2 and P, a coarser mesh of k-points may change the gradient by up to a quarter, or by 0.04 × 10²¹ V/m² where it is small."]}, "run_times": {"this_property": ["r²SCAN single point with electric field gradients, 2 runs (10 atoms): 9 s (864 k-points) and 17 s (2,048 k-points) on 16 vCPUs (AMD EPYC).", "r²SCAN single point (10 atoms, 384 k-points): 16 s on 4 vCPUs (AMD EPYC).", "Together these used 8.0 vCPU-minutes."]}}